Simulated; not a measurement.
{"formula": "Ba2YScS5", "space_group": "Cmc2_1", "property": "large polarons", "method": {"name": "r²SCAN+rVV10, by Fröhlich's model and Feynman's solution of it, from the band masses, the Born charges and the vibrations at Γ, with the response to a field in r²SCAN", "program": "dft", "known_error": "In our tests on six simple semiconductors and halides, the electrons' coupling lay within 20% of the value that follows from measurements in five (listed by Devreese, arXiv:cond-mat/0004497) and was half of it in CuCl (whose measured phonon we took from memory), and holes, edges of d or f bands and compounds of Pb, Bi or Po weren't tested."}, "notes": ["Masses are in electron masses, at the polar phonons' energy from each band edge, and α is the Fröhlich coupling. The model leaves out short-range forces, which can trap a carrier whatever its α.", "Here k is in the reciprocal vectors of the cell that is given.", "The remaining notes are on the crystal's structure and ground state.", "The gap in r²SCAN+rVV10 is typically 20 to 30% too narrow, by our tests."], "values": {"electron_frohlich_coupling": 1.72, "electron_polaron_binding_meV": 61, "electron_polaron_mass_m_e": 0.74, "hole_frohlich_coupling": 2.13, "hole_polaron_binding_meV": 75, "hole_polaron_mass_m_e": 1.2, "mean_longitudinal_polar_phonon_meV": 34}, "structure": {"cell": {"a": 4.187, "b": 17.012, "c": 13.14}, "sites": [["Ba", "4a", 0, 0.1066, 0], ["Ba", "4a", 0, 0.1425, 0.3844], ["Y", "4a", 0, 0.2121, 0.673], ["Sc", "4a", 0, 0.4736, 0.2348], ["S", "4a", 0, 0.0517, 0.64], ["S", "4a", 0, 0.2832, 0.0375], ["S", "4a", 0, 0.3234, 0.3059], ["S", "4a", 0, 0.3726, 0.6905], ["S", "4a", 0, 0.4899, 0.9119]], "relaxed_in": "r²SCAN+rVV10", "starting_structure": "a calculated one from the Alexandria database"}, "ground_state": {"method": "r²SCAN+rVV10", "program": "dft", "energy_above_hull_meV_per_atom": 56, "magnetic_order": "none"}, "notes_on_the_results": {"notes": ["ε∞ is 5.44 and ε₀ is 14.5, and 1/ε∞ − 1/ε₀, as a mean over directions, is 0.115. The longitudinal polar modes that screen most lie between 20 and 49 meV.", "Electrons, at the zone-boundary point k = (0, 1, 0): the conductivity mass is 0.52, and α uses ⟨√m⟩² = 0.55. Summed over the polar modes, α is 1.72, and with a mean phonon of 35 meV the length √(ħ/2mω) is 14.1 Å. The polaron is bound by 60.9 meV, and its mass is 0.74. By direction and band, the masses run from about 0.35 to 1.1 or more, so one mass stands for them only roughly.", "Holes, at Γ: the conductivity mass is 0.70, and α uses ⟨√m⟩² = 0.84. Summed over the polar modes, α is 2.13, and with a mean phonon of 34 meV the length √(ħ/2mω) is 11.5 Å. The polaron is bound by 74.9 meV, and its mass is 1.2. With the band's anisotropy, the coupling is taken to add to the polaron's mass as α = 2.68 would in a round band. By direction and band, the masses run from about 0.31 to 1.6 or more, so one mass stands for them only roughly."]}, "run_times": {"this_property": ["r²SCAN+rVV10 finite-difference Γ-point phonons with their ground state (18 atoms, 40 k-points): 6.0 min on 16 vCPUs (Intel Xeon).", "r²SCAN DFPT permittivity and Born charges with their ground state (18 atoms, 40 k-points, further k-points of its own for the field's response): 17 s on 16 vCPUs (AMD EPYC).", "r²SCAN+rVV10 single point with band energies, 2 runs (18 atoms, 24 k-points, bands at 56 k-points): 29 to 31 s each on 16 vCPUs (Intel Xeon).", "Together these used 1.9 vCPU-hours."]}}